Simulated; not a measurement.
{"formula": "Ca2GaBi2", "space_group": "Cmc2_1", "property": "optical response and colour of a metal", "method": {"name": "r²SCAN+rVV10", "program": "dft", "known_error": "In our tests on 21 metals, its reflectance near 633 nm missed the measured one by 4 percentage points in the median, but by 19 to 28 in copper, TiN and AuAl₂, and in an earlier test by 38 in VN."}, "notes": ["The spectrum is that of independent particles, without local fields or spin–orbit coupling. The free electrons' damping isn't calculated, but taken as 0.1 eV. The transitions between bands are smeared by 0.1 eV, and their lifetimes, which would smooth peaks and dips, are left out.", "A reflectance is a flat surface's at normal incidence, and the colour is that of its mirror reflection in daylight. They and ε are means over polarisations. The film is free-standing and has that mean ε, and the sunlight is AM1.5G. The sphere is far smaller than the wavelength, and a value for a range is a mean over photon energy.", "The lowest plasmon is taken as the first energy at which ε₁ rises through zero with an ε₂ under 2, or under 5 if that zero is sharp. The strongest peak of energy loss can lie far higher. Over 8 eV ε₁ often grazes zero, so the plasmon can be many eV wide, and another zero could have counted. Its energy hasn't been tested against measurement."], "caution": "Some of these results are doubtful; see the notes after them.", "values": {"unscreened_plasma_energy_of_free_electrons_eV": 2.97, "least_unscreened_plasma_energy_over_polarisations_eV": 0.5, "polarisation_of_plasmon_and_onset": "along a", "lowest_plasmon_eV": 12.37, "interband_onset_eV": 0.45, "reflectance_percent": {"450 nm": 50, "550 nm": 48, "633 nm": 48, "650 nm": 48}, "permittivity_at_633_nm": {"ε1": 14, "ε2": 19}, "interband_ε2": {"0.5 eV": 1.4, "0.75 eV": 4.3, "1 eV": 6.0, "1.25 eV": 6.4, "1.5 eV": 9.9, "2 eV": 18, "3 eV": 20, "5 eV": 6.4}, "colour_CIELAB": {"L*": 75, "a*": 0, "b*": -2, "C*": 2}, "sunlight_absorbed_by_an_opaque_piece_percent": 52, "daylight_through_a_10_nm_film_percent": 23, "width_of_hyperbolic_range_eV": 0.55, "absorption_of_a_small_sphere_in_water_um2_per_um3": {"400 to 700 nm": 10, "700 to 1350 nm": 4.1}, "mean_interband_ε2_from_800_to_2500_nm": 5.7}, "structure": {"cell": {"a": 5.166, "b": 16.483, "c": 6.984}, "sites": [["Ca", "4a", 0, 0.0063, 0], ["Ca", "4a", 0, 0.2078, 0.2631], ["Ga", "4a", 0, 0.4001, 0.1746], ["Bi", "4a", 0, 0.1676, 0.7491], ["Bi", "4a", 0, 0.4264, 0.7607]], "relaxed_in": "r²SCAN+rVV10", "starting_structure": "a calculated one from the Alexandria database"}, "ground_state": {"method": "r²SCAN+rVV10", "program": "dft", "energy_above_hull_meV_per_atom": 89, "magnetic_order": "none"}, "notes_on_the_results": {"notes": ["The free electrons' plasma energy is 2.97 eV (5.1 along a, 0.6 along b and 0.5 along c). The plasmon is given for light polarised along a, where the crystal conducts best. That polarisation's ε₁ first rises through zero at 1.27 eV, but with an ε₂ of 8.3 that is too damped to count as a plasmon. The lowest zero that is sharp, or has little loss, is the plasmon at 12.37 eV.", "Up to 8 eV, the mean ε₂ of the transitions between bands has a local peak of 20 at 2.7 eV. For light polarised along a, the ε₂ of the transitions between bands first reaches 1 at 0.45 eV. A clear window, in which it stays under 1 just above the plasmon, is looked for only where the plasmon lies under 5 eV.", "At 633 nm, depending on the polarisation, it reflects 46% along a, 47% along b and 51% along c, a contrast of 6 points by the unrounded values.", "Between 0.5 and 5 eV, a small sphere of it in water absorbs with its most prominent peak at 1.24 eV, where its cross-section for each volume is 5.6 μm² per μm³ and ε is −1.4 + 8.7i for the polarisation that absorbs most. By 5 eV that cross-section has risen further, to 82. The sphere's plasmon needs ε₁ near −3.5 and a small ε₂.", "From 0.3 eV, the lowest energy that is looked at, to 0.85 eV the crystal is hyperbolic: ε₁ is negative for one polarisation and positive for another, and in both larger in size than ε₂. The loss matters least at 0.48 eV, where ε is −85 + 24i along a, 17 + 1.3i along b and 18 + 1.3i along c. Its upper end is set by the negative ε₁, and just beyond it ε is −14 + 14i along a.", "Its free electrons move almost only along one direction. Such a metal often opens a gap by a Peierls distortion, which needs a larger cell or less symmetry than the relaxation allows."]}, "run_times": {"this_property": ["r²SCAN+rVV10 single point with independent-particle optics (10 atoms, 216 k-points, 108-point k-mesh for the optics, 165 bands, k·p interpolation between the k-points): 3.0 min on 4 vCPUs (AMD EPYC)."]}}